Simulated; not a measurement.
{"formula": "La2Ni3Si", "space_group": "P6_3/mmc", "property": "relaxed structure and formation energy", "method": {"name": "r²SCAN", "program": "dft", "known_error": "On alloys and other crystals with few anions or none in our tests, it missed measured formation enthalpies by 0.05 eV per atom and volumes by 1.5% on average. Its competing phases and elements may have used any of our builds. Put on one zero, their energies agreed within 0.13 meV per atom in nine of ten, but about one magnetic run in fifty ended in another state."}, "notes": ["A learned potential took the relaxation's first steps, and DFT finished it. No distortion of lower symmetry was looked for, except any that an order of spins or orbitals brings, so the crystal may be unstable against one.", "The hull is built from a list of measured and predicted phases of these elements, in the same method. Most of those were relaxed by a learned potential and then loosely by DFT, which in a few left the potential's cell as it was.", "In our tests the cohesive energies of 22 transition metals missed by 0.4 eV per atom on average, and a compound carries its elements' errors in proportion.", "The states at the Fermi level are averaged over about 0.1 eV.", "The formation energy is relative to double hcp La, ferromagnetic fcc Ni and diamond Si."], "structure": {"cell": {"a": 5.41, "c": 8.078}, "sites": [["La", "4f", "1/3", "2/3", 0.0547], ["Ni", "6h", 0.8434, 0.6868, 0.25], ["Si", "2a", 0, 0, 0]], "relaxed_in": "r²SCAN", "before_relaxation": {"source": "a calculated one from the Alexandria database", "space_group": "P6_3/mmc", "cell": {"a": 5.446, "c": 8.085}, "sites": [["La", "4f", "1/3", "2/3", 0.055], ["Ni", "6h", 0.8413, 0.6826, 0.25], ["Si", "2a", 0, 0, 0]]}}, "values": {"formation_energy_eV_per_atom": -0.456, "energy_above_hull_meV_per_atom": 78, "cohesive_energy_eV_per_atom": 4.87, "band_gap_eV": 0.0, "states_at_fermi_level_per_eV_per_atom": 0.62, "unenhanced_sommerfeld_coefficient_mJ_per_K2_per_mol_of_atoms": 1.47, "density_g_per_cm3": 7.82, "volume_Å3_per_atom": 17.06, "magnetic_order": "none", "dimensions_of_bonding": 3, "is_polar": false, "nearest_neighbours_Å": {"Ni–Si": 2.5, "La–Ni": 2.97}, "neighbours": {"La": "9 Ni (3 at 2.97 and 6 at 3.13 Å), 3 Si at 3.15 Å and 4 La (1 at 3.16 and 3 at 3.25 Å)", "Ni": "2 Si at 2.50 Å, 4 Ni (2 at 2.54 and 2 at 2.87 Å) and 6 La (2 at 2.97 and 4 at 3.13 Å)", "Si": "6 Ni at 2.50 Å and 6 La at 3.15 Å [icosahedron]"}, "lowest_mixture_of_other_formulas": [{"formula": "La3Ni3Si2", "space_group": "Pnma", "share_of_atoms": 0.522, "formation_energy_eV_per_atom": -0.661, "structure_is_from": "Alexandria"}, {"formula": "La7Ni16", "space_group": "I-42m", "share_of_atoms": 0.333, "formation_energy_eV_per_atom": -0.278, "structure_is_from": "the Materials Project"}, {"formula": "LaNi2Si", "space_group": "R-3m", "share_of_atoms": 0.145, "formation_energy_eV_per_atom": -0.661}], "energy_above_that_mixture_meV_per_atom": 78}, "notes_on_the_results": {"notes": ["Another structure of this formula, one from Alexandria in space group Fmmm, lies 3 meV per atom below the crystal, which counts as a tie, and its volume is about 16% larger.", "No lower state came from starting with parallel or opposed spins."]}, "run_times": {"relaxation_and_ground_state": ["The learned potential PET-OMat, first guess at the structure, which DFT may not use (12 atoms): 6 s on 4 vCPUs (AMD EPYC).", "r²SCAN single point, 8 runs (12 atoms): from 10 s (245 k-points, light settings) to 48 s (245 k-points, spin-polarised, light settings) on 4 vCPUs (Intel Xeon), summing to 3.4 min.", "r²SCAN single point, 4 runs (spin-polarised, light settings): from 18 s (12 atoms, 245 k-points) to 40 s (24 atoms, 120 k-points) on 16 vCPUs (Intel Xeon), summing to 2.0 min.", "r²SCAN relaxation (12 atoms, 245 k-points, 5 steps): 11 s on 16 vCPUs (Intel Xeon).", "r²SCAN single point with band energies (12 atoms, 320 k-points, bands at 95 k-points): 10 s on 16 vCPUs (Intel Xeon).", "Together these used 52 vCPU-minutes."]}}